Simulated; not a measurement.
{"formula": "Y2TiPt3Ga4", "space_group": "P-4m2", "property": "relaxed structure and formation energy", "method": {"name": "r²SCAN", "program": "dft", "known_error": "On alloys and other crystals with few anions or none in our tests, it missed measured formation enthalpies by 0.05 eV per atom and volumes by 1.5% on average. Its competing phases and elements may have used any of our builds. Put on one zero, their energies agreed within 0.13 meV per atom in nine of ten, but about one magnetic run in fifty ended in another state."}, "notes": ["A learned potential took the relaxation's first steps, and DFT finished it. No distortion of lower symmetry was looked for, except any that an order of spins or orbitals brings, so the crystal may be unstable against one.", "The values with spin–orbit coupling rest on a further run, with no atom moved. All the others leave it out.", "The hull is built from a list of measured and predicted phases of these elements, in the same method. Most of those were relaxed by a learned potential and then loosely by DFT, which in a few left the potential's cell as it was.", "In our tests the cohesive energies of 22 transition metals missed by 0.4 eV per atom on average, and a compound carries its elements' errors in proportion.", "The states at the Fermi level are averaged over about 0.1 eV.", "A label such as Pt1 counts that element's sites, in the structure's order.", "Our list of phases has no other structure of this formula, so none was compared."], "structure": {"cell": {"a": 4.049, "c": 11.286}, "sites": [["Y", "2g", 0, 0.5, 0.2489], ["Ti", "1a", 0, 0, 0], ["Pt", "1b", 0.5, 0.5, 0], ["Pt", "2g", 0, 0.5, 0.6358], ["Ga", "1c", 0.5, 0.5, 0.5], ["Ga", "1d", 0, 0, 0.5], ["Ga", "2g", 0, 0.5, 0.8547]], "relaxed_in": "r²SCAN", "before_relaxation": {"source": "a calculated one from the Alexandria database", "space_group": "P-4m2", "cell": {"a": 4.056, "c": 11.476}, "sites": [["Y", "2g", 0, 0.5, 0.2476], ["Ti", "1a", 0, 0, 0], ["Pt", "1b", 0.5, 0.5, 0], ["Pt", "2g", 0, 0.5, 0.6381], ["Ga", "1c", 0.5, 0.5, 0.5], ["Ga", "1d", 0, 0, 0.5], ["Ga", "2g", 0, 0.5, 0.8551]]}}, "values": {"formation_energy_eV_per_atom": -0.945, "energy_above_hull_meV_per_atom": 95, "cohesive_energy_eV_per_atom": 5.08, "band_gap_eV": 0.0, "states_at_fermi_level_per_eV_per_atom": 0.62, "unenhanced_sommerfeld_coefficient_mJ_per_K2_per_mol_of_atoms": 1.47, "density_g_per_cm3": 9.78, "volume_Å3_per_atom": 18.5, "magnetic_order": "none", "formation_energy_with_spin_orbit_eV_per_atom": -0.938, "band_gap_with_spin_orbit_eV": 0.0, "states_at_fermi_level_with_spin_orbit_per_eV_per_atom": 0.63, "dimensions_of_bonding": 3, "is_polar": false, "nearest_neighbours_Å": {"Pt–Ga": 2.47, "Ti–Ga": 2.61, "Y–Ga": 3.09}, "neighbours": {"Y": "8 Ga (4 at 3.09 and 4 at 3.48 Å), 6 Pt (4 at 3.14 and 2 at 3.46 Å) and 2 Ti at 3.46 Å", "Ti": "4 Ga at 2.61 Å, 4 Pt at 2.86 Å and 4 Y at 3.46 Å [distorted cuboctahedron]", "Pt1": "4 Ga at 2.61 Å, 4 Ti at 2.86 Å and 4 Y at 3.46 Å [distorted cuboctahedron]", "Pt2": "5 Ga (1 at 2.47 and 4 at 2.54 Å) and 4 Y at 3.14 Å", "Ga1 and Ga2": "4 Pt at 2.54 Å, 4 Ga at 2.86 Å and 4 Y at 3.48 Å [distorted cuboctahedron]", "Ga3": "3 Pt (1 at 2.47 and 2 at 2.61 Å), 2 Ti at 2.61 Å and 4 Y at 3.09 Å"}, "lowest_mixture_of_other_formulas": [{"formula": "YPtGa2", "space_group": "Cmcm", "share_of_atoms": 0.4, "formation_energy_eV_per_atom": -1.015, "structure_is_by_analogy": true}, {"formula": "TiPtGa", "space_group": "P-62c", "share_of_atoms": 0.3, "formation_energy_eV_per_atom": -0.909, "structure_is_by_analogy": true}, {"formula": "YPtGa", "space_group": "Pnma", "share_of_atoms": 0.3, "formation_energy_eV_per_atom": -1.203, "structure_is_from": "the Materials Project"}], "energy_above_that_mixture_meV_per_atom": 95}, "notes_on_the_results": {"notes": ["The formation energy is relative to hcp Y (ferromagnetic in r²SCAN, unlike the real metal; the moments lower that metal by about 40 meV per Y atom), ω-Ti (lower in r²SCAN than its usual form), fcc Pt and α-Ga.", "No lower state came from starting with parallel or opposed spins. The first, coarse run had moments, which died in the relaxation."]}, "run_times": {"relaxation_and_ground_state": ["The learned potential PET-MAD, first guess at the structure, which DFT may not use (10 atoms): 13 s on 4 vCPUs (AMD EPYC).", "r²SCAN single point, 8 runs (10 atoms): from 15 s (50 k-points, spin-polarised) to 33 s (432 k-points) on 4 vCPUs, summing to 2.9 min.", "r²SCAN single point, 3 runs (20 atoms, spin-polarised, light settings): from 16 s (100 k-points) to 25 s (128 k-points) on 16 vCPUs (AMD EPYC), summing to 60 s.", "r²SCAN relaxation, 2 runs (10 atoms, 196 k-points, spin-polarised, 7 steps): 24 to 28 s each on 16 vCPUs (AMD EPYC).", "r²SCAN single point with band energies (10 atoms, 256 k-points, bands at 115 k-points): 14 s on 16 vCPUs (AMD EPYC).", "r²SCAN single point with density of states (10 atoms, 147 k-points, 1,176-point k-mesh for the density of states): 26 s on 4 vCPUs (AMD EPYC).", "r²SCAN+SOC single point with density of states (10 atoms, 147 k-points, 1,176-point k-mesh for the density of states): 25 s on 16 vCPUs (AMD EPYC).", "Together these used 54 vCPU-minutes."]}}